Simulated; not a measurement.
{"formula": "SrRu4Sb12", "space_group": "Im-3", "property": "relaxed structure and formation energy", "method": {"name": "r²SCAN", "program": "dft", "known_error": "On compounds other than oxides and halides in our tests, it missed measured formation enthalpies by 0.06 eV per atom and volumes by 1.6% on average. Its competing phases and elements may have used one too. Put on one zero, their energies agreed within 0.13 meV per atom in nine of ten, but about one magnetic run in fifty ended in another state."}, "notes": ["A learned potential took the relaxation's first steps, and DFT finished it. No distortion of lower symmetry was looked for, except any that an order of spins or orbitals brings, so the crystal may be unstable against one.", "The values with spin–orbit coupling rest on a further run, with no atom moved. All the others leave it out.", "The hull is built from a list of measured and predicted phases of these elements, in the same method. Most of those were relaxed by a learned potential and then loosely by DFT, which in a few left the potential's cell as it was.", "In our tests the cohesive energies of 22 transition metals missed by 0.4 eV per atom on average, and a compound carries its elements' errors in proportion.", "The states at the Fermi level are averaged over about 0.1 eV.", "Our list of phases has no other structure of this formula, so none was compared."], "structure": {"cell": {"a": 9.355}, "sites": [["Sr", "2a", 0, 0, 0], ["Ru", "8c", 0.25, 0.25, 0.25], ["Sb", "24g", 0, 0.1586, 0.3433]], "relaxed_in": "r²SCAN", "before_relaxation": {"source": "a calculated one from the Materials Project", "space_group": "Im-3", "cell": {"a": 9.355}, "sites": [["Sr", "2a", 0, 0, 0], ["Ru", "8c", 0.25, 0.25, 0.25], ["Sb", "24g", 0, 0.159, 0.3432]]}}, "values": {"formation_energy_eV_per_atom": -0.361, "energy_above_hull_meV_per_atom": 0, "cohesive_energy_eV_per_atom": 3.75, "band_gap_eV": 0.0, "states_at_fermi_level_per_eV_per_atom": 0.43, "unenhanced_sommerfeld_coefficient_mJ_per_K2_per_mol_of_atoms": 1.02, "density_g_per_cm3": 7.92, "volume_Å3_per_atom": 24.08, "magnetic_order": "none", "formation_energy_with_spin_orbit_eV_per_atom": -0.36, "band_gap_with_spin_orbit_eV": 0.0, "states_at_fermi_level_with_spin_orbit_per_eV_per_atom": 0.45, "dimensions_of_bonding": 3, "is_polar": false, "nearest_neighbours_Å": {"Ru–Sb": 2.64, "Sr–Sb": 3.54}, "neighbours": {"Sr": "12 Sb at 3.54 Å", "Ru": "6 Sb at 2.64 Å [octahedron, angles 84 to 96°]", "Sb": "2 Ru at 2.64 Å (125° apart), 2 Sb at 2.93 and 2.97 Å and 1 Sr at 3.54 Å [4 more Sb at 3.51 Å]"}, "lowest_mixture_of_other_formulas": [{"formula": "RuSb2", "space_group": "Pnnm", "share_of_atoms": 0.706, "formation_energy_eV_per_atom": -0.286, "structure_is_from": "the Materials Project"}, {"formula": "SrSb3", "space_group": "C2/m", "share_of_atoms": 0.235, "formation_energy_eV_per_atom": -0.607, "structure_is_by_analogy": true}, {"formula": "Sb", "share_of_atoms": 0.059}], "energy_above_that_mixture_meV_per_atom": -17}, "measured": ["The measured Sommerfeld coefficient is 10 mJ/K² per mole of formula units (quoted by Kimura et al., arXiv:cond-mat/0608637, 2006).", "Measured: Sommerfeld coefficient 0.588 mJ/(K² mol of atoms).", "Measured: Sommerfeld coefficient 0.647 mJ/(K²·mol of atoms) (filled skutterudite, C/T extrapolated to 0 K).", "Measured: band gap 0 eV (filled skutterudite, a metal, no gap)."], "notes_on_the_results": {"notes": ["The formation energy is relative to fcc Sr (ferromagnetic in r²SCAN, unlike the real metal; the moments lower it by about 8 meV per atom), hcp Ru and rhombohedral Sb.", "The relaxed crystal is itself among the listed phases, one from the Materials Project, and the Materials Project or the COD lists a sample in its space group.", "No lower state came from starting with parallel or opposed spins."]}, "run_times": {"relaxation_and_ground_state": ["r²SCAN single point, 4 runs (17 atoms): from 11 s (5×5×5 k-mesh, light settings) to 20 s (6×6×6 k-mesh) on 4 vCPUs (AMD EPYC), summing to 58 s.", "r²SCAN single point, 5 runs (spin-polarised, light settings): from 8 s (17 atoms, 5×5×5 k-mesh) to 22 s (34 atoms, 54 k-points) on 16 vCPUs (AMD EPYC), summing to 68 s.", "r²SCAN relaxation (17 atoms, 5×5×5 k-mesh, 4 steps): 10 s on 16 vCPUs (AMD EPYC).", "r²SCAN single point with band energies (17 atoms, 5×5×5 k-mesh, bands at 35 k-points): 11 s on 16 vCPUs (AMD EPYC).", "r²SCAN single point with density of states (17 atoms, 4×4×4 k-mesh, 8×8×8 k-mesh for the density of states): 7 s on 16 vCPUs (AMD EPYC).", "r²SCAN+SOC single point with density of states (17 atoms, 4×4×4 k-mesh, 8×8×8 k-mesh for the density of states): 32 s on 16 vCPUs (AMD EPYC).", "Together these used 38 vCPU-minutes."]}}